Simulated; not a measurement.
{"film": "amorphous In–Ga–Zn oxide (In:Ga:Zn = 3:2:1)", "defect": "one H in an oxygen vacancy", "method": "Plane-wave PAW DFT in VASP 6.6.1, with the potentials In_d, Ga_d_GW, Zn, O and H, at 450 eV, in a periodic amorphous cell of about 72 metal atoms, made self-consistent at the one k-point (¼, ¼, ¼). Each run begins with a rough one in PBEsol, which in a charged cell gives a BRMIX warning, as it starts from neutral atoms. Every run is a single point at a structure that r²SCAN relaxed in our DFT code, in a cell that a learned potential had quenched. A defect's structure is a minimum from a search about one site. It needn't be the lowest there, nor its charge the stable one. The cell has one defect for about 100 O, and a uniform background cancels any charge. Its O are matched to the perfect film's by the least movement, which also names any vacant site, and a distance from the defect is from the nearest of that site and its H. r²SCAN and LAK are meta-GGAs, and HSE06 is a screened hybrid. A shift is a core electron's binding energy, as XPS sees it, less its element's mean in the perfect cell. An initial-state shift has no hole, and is that of the depth of r²SCAN's 1s level, for the metals too. A shift with the hole comes from the cost in total energy of taking an electron from one atom's O 1s, In 3d, Ga 2p or Zn 2p shell and out of the cell, while the valence electrons relax, without spin, and the atoms and the other core electrons are held. That cost less the 1s level's depth is set against its mean over eight O, or two atoms of that metal, drawn at random from the perfect cell, and the difference is added to the initial-state shift. A defect's cell is aligned with the perfect one on the levels of the half of the atoms that lie furthest from the defect. The atoms described are any hydroxyl's O, the nearest metal to any H on metal and, where electrons are trapped, the nearby metal or pair of metals whose spheres gain most s electrons in r²SCAN. Beside an H, those must also match the metals that hold the electrons in our DFT code. If that leaves no O or no metal, the most changed one is added, which is that within 4 Å whose 1s level the defect moves most, up or down. In, Ga and Zn count as bonded to O within 2.65, 2.35 and 2.5 Å, and to H within 2.45, 2.2 and 2.25, and H to O within 1.3.", "film's_making": "The film is modelled by 8 cubic, periodic and stoichiometric cells of 174 atoms, with no surface and no hydrogen of their own. A learned potential cooled each from a melt, at 10 K/ps from 1,900 to 700 K, at no pressure. r²SCAN relaxed the cells to zero pressure, though a cube keeps a shear stress of about 1 GPa, and aged them: it put a vacancy (neutral, and +2) or a proton at each O, or a hydride beside each metal atom, relaxed, undid that and relaxed again, and kept any form that was over 0.04 eV lower with no O–O or metal–metal bond. A wider search can still find lower ones. A sputtered or ALD film isn't made so, and its structure may differ.", "known_errors": "An initial-state shift can have the wrong sign beside a defect: in our first 450 or so defects, r²SCAN's hole added 0.4 to 1.0 eV at a hydroxyl, and took 0.3 to 1.0 eV from a metal with trapped electrons, 0.2 ± 0.1 from a hydride's metal and 0.1 ± 0.2 from an O beside a vacancy. Beside a charged defect that was alone, with no free carriers, the shifts would be roughly 0.2 eV higher for each positive charge and lower for each negative one, which can be 100% of them, and that isn't added. The few drawn atoms leave the zero of the shifts with a hole unsure by about 0.04 eV, or 8% of a shift of 0.5 eV. In five defects' cells, a cutoff of 600 eV or four k-points moved r²SCAN's shifts by at most 0.01 eV, or 2% of their mean size. Between gases, such shifts were within about 5% of those of PySCF with all electrons, though each metal had only two or three gases. No larger cell was tried, and no second code has repeated a film.", "lab_check": "Against hydroxyls' measured O 1s shifts in eight crystalline hydroxides and oxyhydroxides, r²SCAN's were 14% (0.16 eV) off on average, mostly too small, which passes our bar of 25%. LAK's and HSE06's were 12% off. In amorphous InGaZnO₄, ZnGa₂O₄ and ZnAl₂O₄, seven separations of O 1s from a metal's line, less the same in that metal's own oxide, were 92% (0.23 eV) off in r²SCAN, which misses that bar, though the sources themselves scatter by 0.1 to 0.3 eV. The shifts of metal–metal bonds in GaSe and InSe had the right sign and were 33% too small, but are too few for a test. No shift at a vacancy or a hydride was checked.", "series": "XPS shifts: single H atoms in oxygen vacancies in amorphous In–Ga–Zn oxide (In:Ga:Zn = 3:2:1)", "cell": {"name": "cell 8, site 85, from a later search", "atoms_with_no_defect": "In36 Ga24 Zn12 O102", "side_Å": 13.08, "film's_density_g/cm³": 6.15}, "charge": "−1", "hydrogen_is": "H on metal", "metals_about_the_vacant_site_in_the_perfect_film": "In4", "atoms_within_4_Å_of_the_defect_or_described_below,_by_their_numbers_in_this_cell,_xyz_in_Å": "the vacant site: 1.32 1.04 -2.23; H 173: 0.00 0.00 0.00; In 34: 1.86 2.54 -1.64; In 20: -0.63 -0.25 -1.57; In 1: 2.68 -0.34 -2.51; In 3: 0.95 1.73 -4.28; O 101: -1.02 1.64 -2.72; Zn 71: -2.17 0.52 1.13; O 97: -1.34 2.09 0.36; O 124: 0.85 -1.44 -2.55; O 152: 3.12 1.30 -4.19; O 148: -1.05 -2.54 -0.57; O 139: 0.87 -2.06 1.70; O 161: 2.74 -0.80 -0.32; O 94: 2.19 2.06 0.40; Ga 58: -0.82 -2.57 1.23; O 80: -1.60 -1.20 2.29; O 87: -3.01 -0.51 -0.24; O 156: 1.26 3.79 -3.66; In 32: 0.52 2.74 1.42; O 138: 0.67 -0.17 -5.05; O 76: 0.24 3.83 -1.00; Ga 44: 2.23 -2.34 0.50; O 99: 4.56 0.49 -1.87; Ga 51: -1.36 2.87 -1.32; O 154: 0.83 1.27 3.09; O 146: 3.75 3.48 -1.87; In 19: 0.11 -0.79 3.44; O 134: -2.16 -0.88 -2.79; Zn 64: 0.29 -3.25 -1.78; Zn 70: -2.90 -2.23 -1.06; In 28: 4.93 2.14 -3.12; O 111: 3.19 -1.87 -3.98; In 29: 3.75 0.74 0.78", "about_this_form": ["A wider search in r²SCAN has since found a lower form at this site and charge.", "In r²SCAN this form's highest filled level lies over the conduction edge or within 0.3 eV of it, so in a larger cell the band may take its electrons.", "Its H is bonded as at charge +1, and metals nearby trap the two further electrons. Except in Ga-rich films with no In, such forms nearly always lie over their site's form at +1 in HSE06, even with the Fermi level at the conduction edge."], "atoms": [{"line": "O 1s of atom 97", "is": "the most changed O within 4 Å", "neighbours_(and_how_many_O_each_metal_has)": "Ga at 1.85 Å (4 O), Zn at 1.94 Å (4 O), In at 2.24 Å (5 O)", "from_the_defect_Å": 2.51, "in_the_perfect_film": "Ga at 1.92 Å (4 O), Zn at 1.97 Å (4 O), In at 2.17 Å (6 O)", "moved_from_there_Å": 0.97, "initial-state_shift_in_r²SCAN_eV": -0.35, "of_which_the_change_from_the_perfect_film_eV": -0.71, "shift_with_the_hole_eV": {"r²SCAN": -0.46, "LAK": -0.46, "HSE06": -0.51}}, {"line": "In 3d of atom 20", "is": "the nearest metal to an H on metal", "neighbours": "O at 2.06, 2.13, 2.25 and 2.54 Å; H at 1.71 Å; nearest metal Zn at 3.05 Å", "from_the_defect_Å": 1.71, "in_the_perfect_film": "O at 2.10, 2.15, 2.15, 2.17, 2.36 and 2.36 Å; nearest metal Ga at 3.00 Å", "moved_from_there_Å": 0.29, "initial-state_shift_in_r²SCAN_eV": 0.03, "of_which_the_change_from_the_perfect_film_eV": -0.07, "shift_with_the_hole_eV": {"r²SCAN": -0.16, "LAK": -0.17, "HSE06": -0.23}}, {"line": "In 3d of atom 34", "is": "a metal with a share of the trapped electrons", "neighbours": "O at 2.12, 2.12, 2.17 and 2.45 Å; nearest metal In at 2.90 Å", "from_the_defect_Å": 1.69, "in_the_perfect_film": "O at 2.05, 2.08, 2.10, 2.11 and 2.26 Å; nearest metal In at 3.12 Å", "moved_from_there_Å": 0.4, "s_electrons_gained_in_r²SCAN": 0.14, "initial-state_shift_in_r²SCAN_eV": 0.01, "of_which_the_change_from_the_perfect_film_eV": 0.14, "shift_with_the_hole_eV": {"r²SCAN": -0.68, "LAK": -0.72, "HSE06": -0.75}}, {"line": "In 3d of atom 1", "is": "a metal with a share of the trapped electrons", "neighbours": "O at 2.14, 2.15, 2.18, 2.24 and 2.39 Å; nearest metal In at 3.11 Å", "from_the_defect_Å": 1.97, "in_the_perfect_film": "O at 2.12, 2.14, 2.16, 2.17, 2.18 and 2.64 Å; nearest metal Ga at 3.15 Å", "moved_from_there_Å": 0.23, "s_electrons_gained_in_r²SCAN": 0.04, "initial-state_shift_in_r²SCAN_eV": 0.17, "of_which_the_change_from_the_perfect_film_eV": 0.15, "shift_with_the_hole_eV": {"r²SCAN": -0.32, "LAK": -0.35, "HSE06": -0.37}}], "other_atoms_within_4_Å": {"columns": "the atom (and its neighbours), its distance from the defect in Å, its initial-state shift in r²SCAN, and the change in that from the perfect film, in eV", "rows": ["In 3 (5 O, was 6 O) 2.19 0.00 0.40", "O 101 (In3Ga) 2.46 0.03 0.46", "Zn 71 (4 O) 2.51 0.15 -0.20", "O 124 (In3Zn) 2.55 -0.21 -0.01", "O 152 (In4) 2.68 -0.23 0.20", "O 148 (InGaZn2) 2.81 -0.12 -0.33", "O 139 (InGa2) 2.81 -0.24 -0.06", "O 161 (In2Ga) 2.87 -0.62 -0.10", "O 94 (In3) 2.95 -0.54 -0.18", "Ga 58 (4 O) 2.96 -0.16 -0.14", "O 80 (InGa2Zn) 3.04 0.57 -0.06", "O 87 (GaZn2) 3.07 -0.36 0.10", "O 156 (In3) 3.10 -0.54 -0.13", "In 32 (5 O, was 4 O) 3.13 -0.34 -0.26", "O 138 (In2Ga) 3.14 -0.60 -0.06", "O 76 (InGa2) 3.23 0.21 -0.29", "Ga 44 (4 O) 3.27 -0.26 -0.02", "O 99 (In2Ga, was In3Ga) 3.31 0.07 -0.22", "Ga 51 (4 O) 3.36 -0.10 -0.25", "O 154 (In3Zn) 3.44 -0.20 -0.28", "O 146 (In3Zn) 3.46 0.10 -0.16", "In 19 (6 O) 3.53 -0.19 -0.09", "O 134 (In3Zn) 3.64 -0.42 -0.17", "Zn 64 (4 O) 3.71 0.12 0.04", "Zn 70 (5 O) 3.80 -0.02 0.20", "In 28 (5 O) 3.88 -0.26 -0.01", "O 111 (In4) 3.88 -0.12 -0.12", "In 29 (5 O, was 6 O) 3.89 -0.19 0.01"]}, "initial-state_shifts_in_r²SCAN_of_the_cell's_101_O": {"mean_change_from_the_perfect_film_of_the_18_within_4_Å_eV": -0.12, "greatest_eV": {"here": 1.06, "at_the_same_sites_in_the_perfect_film": 1.36}, "number_over_+0.8_eV": {"here": 2, "at_the_same_sites_in_the_perfect_film": 2}}, "rough_addition_to_the_shifts_beside_the_defect_if_it_were_alone,_with_no_background_or_free_carriers,_as_a_point_charge_in_the_film's_calculated_static_permittivity_eV": -0.18, "mean_seconds_for_one_hole_on_16_vCPUs,_with_the_last_two_starting_from_r²SCAN's_orbitals": {"the start in PBEsol": 222, "r²SCAN": 351, "LAK": 452, "HSE06": 2572}, "run_times": ["r²SCAN ground state, with core levels and field gradients, in VASP, 2 runs (174 atoms): 463 to 703 s each on 16 vCPUs (Intel Xeon).", "single points with a core hole in r²SCAN, then LAK, then HSE06, in VASP, 4 runs (174 atoms): 2,888 to 4,589 s each on 16 vCPUs (AMD EPYC, Intel Xeon).", "LAK ground state, with core levels and field gradients, in VASP (174 atoms): 768 s on 16 vCPUs (AMD EPYC).", "HSE06 ground state, with core levels and field gradients, in VASP (174 atoms): 3,155 s on 16 vCPUs (Intel Xeon)."]}